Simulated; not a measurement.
{"formula": "Nb", "space_group": "P6/mmm", "property": "plasma frequency and Fermi velocity", "method": {"name": "r²SCAN", "program": "The DFT code and BoltzTraP2 26.3.1", "known_error": "In our tests on 28 metals, its plasma frequencies missed the measured ones by 13% in the median and were mostly too high, most of all in the magnets Fe and FeSn, at 1.7 and 2.6 times the measured."}, "notes": ["BoltzTraP2 interpolated the bands from 720 irreducible k-points. The sums over the Fermi surface are at 300 K, without spin–orbit coupling. The plasma frequency is Drude's, unscreened. All electrons are taken to have one mean free path λ, which isn't calculated. Correlations that make electrons heavier are left out."], "caution": "The crystal's structure or ground state is in some doubt; see the notes after the results.", "values": {"plasma_frequency_eV": 6.45, "rms_fermi_velocity_1e5_m_per_s": 5.68, "resistivity_times_mean_free_path_1e-16_ohm_m2": 7.2, "lowest_plasma_frequency_eV": 5.44, "highest_plasma_frequency_eV": 8.09, "resistivity_times_mean_free_path_along_best_axis_1e-16_ohm_m2": 5.09, "resistivity_times_mean_free_path_along_worst_axis_1e-16_ohm_m2": 9.08}, "measured": ["Measured on Nb (Im-3m): plasma energy 7.21 eV (from infrared Drude fit, optical).", "Measured on Nb (Im-3m): plasma energy 7.91 eV (from infrared Drude fit, optical).", "Measured on Nb (Im-3m): product of resistivity and mean free path 3.72 10⁻¹⁶ Ω m² (the material constant of Mayadas et al.)."], "structure": {"cell": {"a": 4.886, "c": 2.664}, "sites": [["Nb", "1a", 0, 0, 0], ["Nb", "2d", "1/3", "2/3", 0.5]], "relaxed_in": "r²SCAN", "starting_structure": "a calculated one from the Alexandria database"}, "ground_state": {"method": "r²SCAN", "program": "dft", "energy_above_hull_meV_per_atom": 189, "magnetic_order": "none"}, "notes_on_the_results": {"notes": ["The plasma frequency is 5.44 eV in the ab plane and 8.09 along c, with a root mean square of 6.45. On their own k-mesh, these sums have 0.91 states per eV and atom at the Fermi level.", "The resistivity times λ is 9.08 × 10⁻¹⁶ Ω m² in the ab plane and 5.09 along c, with a harmonic mean of 7.20.", "The remaining notes are on the crystal's structure and ground state.", "Another structure of this formula, a measured one (COD 9008546) in space group Im-3m, lies 189 meV per atom below the crystal."]}, "run_times": {"this_property": ["r²SCAN single point with band energies, 5 runs (3 atoms, 960 k-points): from 7 s (bands at 126 k-points) to 12 s (bands at 320 k-points) on 4 vCPUs (Intel Xeon), summing to 50 s.", "BoltzTraP2, band interpolation and Boltzmann transport, 3 runs (3 atoms, 4 bands): from 12 s (312 irreducible k-points) to 15 s (720 irreducible k-points) on 4 vCPUs (Intel Xeon), summing to 41 s.", "Together these used 6.1 vCPU-minutes."]}}